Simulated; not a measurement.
{"material": "amorphous SiO₂/largely crystalline HfO₂ with an oxide layer of 75% Sr and 25% Zr", "family": "dipole layers between amorphous silica and largely crystalline hafnia", "design": {"dopant": "Sr", "codopant": "Zr", "share": 25}, "added_cations_1e14_per_cm2": {"Sr": 5.44, "Zr": 1.81}, "method": "Learned potentials made this structure. NEP89 quenched the two films, and PET-MAD relaxed them, and then, with every mass set to 25 u, melted the middle of the stack at 5000 K, held it at 3200 K for 4.5 ps, cooled it to 1400 K in 9 ps and then to 100 K, and relaxed it. r²SCAN at 500 eV (PAW, Γ point, dipole correction) then relaxed it for up to 12 steps, towards 0.12 eV/Å. Atoms tagged 0 stayed where the potentials put them, and those tagged 2 moved as one body. The undoped stacks' and crystalline oxides' values were calculated beforehand in the DFT code, with the same PAW files. A threshold shift is the vacuum step of a blank, which is the same stack with a layer of HfO₂, less this stack's.", "check_against_measurements": "This method missed its check: for six elements, differences between mean shifts were 0.32 V off, where 0.25 was allowed and predicting no change gives 0.44. That supports a large change's direction, and not its size. The other quantities are unchecked. Measured with Sr alone, in other stacks: the most negative of five caps of unknown dose (Kirsch et al., Applied Physics Letters, 2008), whose shifts were 0.25 to 0.6 V in size (Sivasubramani et al., VLSI Symposium 2007). No measured shift was compared for Zr.", "limits": "There is no silicon channel, gate metal or fixed charge, and the layer was put at the interface by hand. The potentials have no explicit long-range electrostatics. PET-MAD's energies favour large dipoles more than r²SCAN's do, so it probably exaggerates differences between layers. The slab's free faces can set its gap. The melt's height is fixed by an assumed volume for each oxide, which the added thickness mostly repeats.", "note": "This is one small glass. Its step scatters from glass to glass by 0.6 to 1.2 V, depending on the layer, so only the mean of many is a prediction. A state's shares are as the DFT code divides it among the atoms, and another division would give other shares.", "zero_of_the_shifts": "The blank only adds HfO₂ to HfO₂, which should shift nothing, yet its vacuum step lies 0.26 ± 0.05 V from that of the stack with no layer, for an unknown cause. So the zero of these shifts is unsure by about that much, and those from the blank were mostly more negative than the measured ones.", "threshold_shift_of_all_cells_V": {"mean": -1.057, "standard_error": 0.075, "cells": 128, "mean_from_the_stack_with_no_layer": -0.793}, "r2SCAN": {"vacuum_step_hafnia_less_silica_eV": -0.671, "slab_gap_eV": 4.252, "highest_filled_state_shares": {"O": 0.95, "Si": 0.0, "Hf": 0.05, "Sr": 0.0, "Zr": 0.0}, "lowest_empty_state_shares": {"O": 0.54, "Si": 0.02, "Hf": 0.37, "Sr": 0.06, "Zr": 0.02}, "threshold_shift_V": -1.191, "largest_force_left_eV_per_angstrom": 0.068, "dopants": {"Sr": {"effective_coordination_number": 5.63, "oxygen_bond_angstrom": 2.579, "share_of_its_oxygens_on_Si": 0.53, "share_of_its_oxygens_on_Hf": 0.66}, "Zr": {"effective_coordination_number": 4.72, "oxygen_bond_angstrom": 2.047, "share_of_its_oxygens_on_Si": 0.25, "share_of_its_oxygens_on_Hf": 0.62}}, "Si_O_Si_bridges": 42, "oxygens_on_one_Si": 12, "O_O_bonds": 0}, "structure_from_the_learned_potentials": {"cell_angstrom": [10.5, 10.5, 29.0], "elements": "O O O O Si O Si O O O O O Si O O Si Si Si O Si Si O O O Si O Si O O Si O O O Si O O O O O Si Si O O Si O O O O O Si Si O O O O O O Si Si O Si O O O Si Si O O Si O O Si O Hf Hf O O O O O O O O O O O O Hf O O Hf Hf O O O Hf Hf O O Hf O Hf Hf O Hf Hf Hf Hf O O Hf O Hf O O O O O O O O O O Hf O O O O Hf Hf Hf Hf O O O O Hf O Hf O O Hf O O Sr O O O Sr Sr Sr O Sr O O O O O Zr O Zr Sr", "tags": "010011110010000101000110111100010010000011101100100010111111000110101101212112222211122112221222111211121121112222121111211121222112122222212111111111111111111111", "positions_angstrom": [[7.958, 3.794, 7.575], [6.041, 8.651, 10.076], [5.118, 6.359, 5.274], [9.864, 5.05, 6.024], [2.861, 9.801, 9.423], [0.753, 2.88, 9.713], [3.087, 4.803, 10.819], [6.813, 7.39, 12.196], [9.252, 0.925, 7.726], [0.346, 1.408, 5.593], [4.631, 4.605, 11.4], [6.62, 9.999, 7.588], [1.799, 3.466, 8.537], [5.679, 4.941, 7.363], [5.818, 0.955, 5.416], [1.817, 7.569, 11.078], [1.825, 1.175, 6.27], [5.976, 8.733, 11.739], [1.164, 7.209, 6.481], [4.845, 2.131, 5.966], [5.746, 4.946, 5.731], [6.326, 3.685, 9.59], [6.721, 10.172, 12.13], [1.703, 10.051, 6.276], [0.953, 1.381, 10.391], [4.72, 8.719, 12.737], [7.87, 6.236, 11.748], [6.068, 2.233, 11.589], [5.318, 7.782, 7.604], [0.31, 5.913, 7.055], [3.46, 8.271, 5.93], [2.186, 4.498, 12.074], [8.858, 8.914, 8.755], [5.643, 9.071, 8.538], [2.608, 9.005, 10.812], [2.117, 8.838, 8.355], [7.311, 4.863, 5.266], [4.976, 3.59, 5.214], [1.847, 2.175, 7.558], [2.095, 8.552, 6.756], [9.534, 7.507, 9.371], [8.895, 3.189, 14.562], [7.782, 0.731, 9.977], [9.296, 1.217, 6.096], [0.401, 7.644, 10.243], [3.076, 3.947, 9.416], [4.357, 10.012, 8.855], [9.771, 6.56, 8.081], [8.492, 6.704, 10.33], [6.4, 3.652, 8.047], [5.002, 7.804, 6.004], [8.697, 2.614, 5.52], [1.673, 7.57, 12.663], [8.28, 0.032, 5.547], [10.312, 0.282, 9.975], [8.369, 1.683, 12.483], [2.84, 6.407, 10.494], [8.997, 0.054, 9.069], [7.236, 1.072, 11.475], [1.398, 0.629, 17.44], [6.719, 10.214, 5.951], [3.318, 1.574, 5.693], [5.481, 2.404, 7.476], [1.006, 1.458, 11.977], [8.2, 1.79, 14.127], [8.514, 4.124, 6.078], [2.324, 0.782, 9.728], [6.064, 8.851, 5.326], [6.01, 3.804, 11.128], [8.89, 5.963, 12.961], [1.253, 4.799, 7.788], [1.934, 9.911, 16.494], [6.339, 2.399, 21.962], [7.118, 7.911, 17.373], [7.804, 2.397, 23.355], [10.111, 7.656, 20.128], [4.49, 1.178, 17.526], [1.086, 5.9, 21.965], [1.086, 9.404, 21.962], [1.089, 2.403, 21.972], [9.062, 9.413, 21.764], [3.85, 7.653, 23.721], [5.695, 6.417, 17.512], [10.488, 5.296, 17.974], [3.134, 6.9, 15.633], [6.656, 4.145, 23.784], [3.813, 9.414, 21.766], [9.588, 0.225, 16.588], [0.621, 9.491, 15.611], [3.848, 4.151, 23.732], [5.226, 7.648, 22.255], [7.808, 5.896, 23.354], [7.917, 6.406, 18.542], [1.411, 7.652, 23.774], [9.064, 2.4, 21.773], [5.22, 0.65, 22.254], [6.599, 4.706, 18.385], [8.104, 7.276, 15.724], [4.922, 3.821, 17.454], [10.47, 0.653, 22.257], [10.272, 0.575, 20.066], [3.853, 7.287, 17.329], [9.012, 9.398, 19.696], [6.661, 7.648, 23.78], [9.422, 5.765, 19.647], [2.723, 2.138, 16.54], [7.809, 9.401, 23.351], [4.65, 2.545, 19.265], [1.729, 3.899, 16.91], [0.843, 2.191, 15.397], [2.558, 5.9, 23.351], [6.336, 9.399, 21.965], [2.557, 2.401, 23.359], [9.096, 4.152, 23.728], [7.732, 0.521, 19.847], [1.404, 0.65, 23.783], [9.46, 2.06, 17.634], [7.558, 4.302, 16.587], [2.683, 2.69, 18.923], [5.332, 4.24, 20.046], [9.095, 0.649, 23.729], [8.135, 4.156, 19.678], [0.232, 4.169, 20.17], [10.25, 3.556, 16.31], [6.653, 0.65, 23.78], [9.567, 9.073, 17.776], [3.846, 0.653, 23.728], [1.408, 4.154, 23.786], [10.473, 7.653, 22.252], [6.202, 0.179, 18.411], [1.764, 4.532, 18.812], [10.472, 4.149, 22.26], [7.079, 8.839, 19.172], [9.063, 5.902, 21.768], [9.1, 7.654, 23.721], [3.816, 5.898, 21.768], [2.557, 9.404, 23.349], [3.813, 2.405, 21.773], [5.22, 4.146, 22.259], [2.796, 6.166, 18.609], [6.337, 5.896, 21.969], [8.696, 2.207, 19.582], [7.514, 10.327, 16.876], [4.926, 0.666, 20.056], [3.838, 6.372, 13.421], [2.977, 0.065, 15.437], [3.904, 2.756, 15.086], [6.083, 5.025, 14.447], [0.452, 7.139, 16.367], [2.34, 10.47, 19.692], [5.368, 10.263, 14.945], [8.958, 0.509, 14.729], [0.185, 3.636, 12.795], [6.649, 1.85, 14.638], [7.179, 4.754, 11.681], [10.13, 5.222, 15.231], [2.423, 8.806, 17.574], [5.297, 8.924, 17.164], [5.694, 3.461, 15.575], [6.73, 2.306, 18.595], [8.118, 5.514, 14.838], [1.67, 10.007, 13.251]]}, "structure_after_r2SCAN": {"cell_angstrom": [10.5, 10.5, 29.0], "elements": "O O O O Si O Si O O O O O Si O O Si Si Si O Si Si O O O Si O Si O O Si O O O Si O O O O O Si Si O O Si O O O O O Si Si O O O O O O Si Si O Si O O O Si Si O O Si O O Si O Hf Hf O O O O O O O O O O O O Hf O O Hf Hf O O O Hf Hf O O Hf O Hf Hf O Hf Hf Hf Hf O O Hf O Hf O O O O O O O O O O Hf O O O O Hf Hf Hf Hf O O O O Hf O Hf O O Hf O O Sr O O O Sr Sr Sr O Sr O O O O O Zr O Zr Sr", "tags": "010011110010000101000110111100010010000011101100100010111111000110101101212112222211122112221222111211121121112222121111211121222112122222212111111111111111111111", "positions_angstrom": [[7.958, 3.794, 7.575], [6.088, 8.595, 10.04], [5.118, 6.359, 5.274], [9.864, 5.05, 6.024], [2.866, 9.796, 9.424], [0.765, 2.891, 9.72], [3.199, 4.805, 10.75], [7.042, 7.424, 12.217], [9.252, 0.925, 7.726], [0.346, 1.408, 5.593], [4.751, 4.612, 11.315], [6.62, 9.999, 7.588], [1.799, 3.466, 8.537], [5.679, 4.941, 7.363], [5.818, 0.955, 5.416], [1.872, 7.568, 11.068], [1.825, 1.175, 6.27], [6.073, 8.654, 11.696], [1.164, 7.209, 6.481], [4.845, 2.131, 5.966], [5.746, 4.946, 5.731], [6.358, 3.54, 9.585], [6.723, 10.132, 12.104], [1.703, 10.051, 6.276], [0.972, 1.366, 10.378], [4.811, 8.536, 12.657], [8.021, 6.221, 11.74], [6.265, 2.254, 11.688], [5.318, 7.782, 7.604], [0.31, 5.913, 7.055], [3.46, 8.271, 5.93], [2.348, 4.479, 12.032], [8.858, 8.914, 8.755], [5.643, 9.071, 8.538], [2.64, 9.014, 10.815], [2.117, 8.838, 8.355], [7.311, 4.863, 5.266], [4.976, 3.59, 5.214], [1.847, 2.175, 7.558], [2.095, 8.552, 6.756], [9.58, 7.527, 9.361], [9.48, 2.772, 14.389], [7.76, 0.686, 9.933], [9.296, 1.217, 6.096], [0.461, 7.647, 10.214], [3.114, 3.938, 9.362], [4.357, 10.012, 8.855], [9.771, 6.56, 8.081], [8.571, 6.705, 10.307], [6.4, 3.652, 8.047], [5.002, 7.804, 6.004], [8.697, 2.614, 5.52], [1.74, 7.51, 12.647], [8.28, 0.032, 5.547], [10.32, 0.288, 9.959], [8.622, 1.416, 12.348], [2.898, 6.407, 10.444], [9.001, 0.046, 9.061], [7.322, 1.008, 11.468], [1.996, 0.213, 17.422], [6.719, 10.214, 5.951], [3.318, 1.574, 5.693], [5.481, 2.404, 7.476], [1.067, 1.482, 11.949], [8.746, 1.388, 13.99], [8.514, 4.124, 6.078], [2.329, 0.782, 9.685], [6.064, 8.851, 5.326], [6.131, 3.785, 11.125], [9.111, 5.829, 12.852], [1.253, 4.799, 7.788], [2.479, 9.498, 16.458], [7.038, 2.014, 21.796], [7.669, 7.546, 17.272], [8.503, 2.012, 23.189], [10.758, 7.268, 19.951], [5.112, 0.803, 17.392], [1.785, 5.515, 21.799], [1.785, 9.019, 21.796], [1.788, 2.018, 21.806], [9.761, 9.028, 21.598], [4.549, 7.268, 23.555], [6.267, 6.04, 17.422], [11.037, 4.864, 17.744], [3.584, 6.531, 15.569], [7.355, 3.76, 23.618], [4.512, 9.029, 21.599], [10.161, -0.116, 16.424], [1.172, 9.097, 15.564], [4.547, 3.766, 23.566], [5.925, 7.263, 22.089], [8.508, 5.511, 23.188], [8.521, 6.042, 18.416], [2.11, 7.267, 23.608], [9.763, 2.015, 21.606], [5.919, 0.265, 22.088], [7.214, 4.332, 18.26], [8.682, 6.934, 15.643], [5.523, 3.466, 17.33], [11.169, 0.268, 22.091], [10.933, 0.202, 19.919], [4.413, 6.898, 17.217], [9.662, 9.036, 19.548], [7.36, 7.262, 23.614], [10.046, 5.385, 19.478], [3.276, 1.689, 16.442], [8.508, 9.016, 23.185], [5.262, 2.176, 19.13], [2.296, 3.497, 16.632], [1.32, 1.593, 15.363], [3.257, 5.515, 23.185], [7.035, 9.014, 21.799], [3.256, 2.016, 23.193], [9.795, 3.766, 23.562], [8.393, 0.168, 19.671], [2.103, 0.264, 23.617], [10.045, 1.714, 17.472], [8.156, 3.921, 16.446], [3.298, 2.322, 18.69], [5.976, 3.857, 19.906], [9.794, 0.264, 23.563], [8.766, 3.783, 19.541], [0.886, 3.794, 19.981], [10.808, 3.157, 16.087], [7.352, 0.265, 23.614], [10.168, 8.745, 17.636], [4.545, 0.268, 23.562], [2.107, 3.768, 23.62], [11.172, 7.267, 22.086], [6.836, -0.157, 18.252], [2.333, 4.121, 18.55], [11.171, 3.764, 22.094], [7.704, 8.498, 19.031], [9.762, 5.517, 21.602], [9.799, 7.268, 23.555], [4.515, 5.512, 21.602], [3.256, 9.019, 23.183], [4.512, 2.019, 21.607], [5.92, 3.761, 22.093], [3.382, 5.737, 18.473], [7.036, 5.51, 21.803], [9.353, 1.849, 19.439], [8.123, 9.97, 16.704], [5.579, 0.295, 19.904], [3.874, 6.306, 13.283], [3.472, -0.311, 15.383], [4.501, 2.227, 14.976], [6.631, 4.608, 14.35], [0.932, 6.758, 16.182], [3.001, 10.048, 19.587], [5.781, 9.966, 14.834], [9.602, 0.105, 14.468], [0.224, 3.753, 12.439], [7.256, 1.427, 14.64], [7.293, 4.78, 11.567], [10.629, 4.845, 14.978], [3.011, 8.404, 17.524], [5.863, 8.546, 17.021], [6.237, 3.046, 15.473], [7.333, 1.957, 18.451], [8.581, 5.183, 14.786], [1.713, 10.117, 13.353]]}, "run_times": ["melt and quench of 2 cells with the learned potential PET-MAD, 64 runs (162 atoms): 3,407 to 6,170 s each on 4 vCPUs (AMD EPYC).", "r²SCAN relaxation, 128 runs (162 atoms): 111 to 1,262 s each on 16 vCPUs (AMD EPYC, Intel Xeon).", "HSE06 single point, 4 runs (162 atoms): 439 to 702 s each on 16 vCPUs (AMD EPYC)."]}